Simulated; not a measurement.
{"formula": "Ca4Pd2Au5", "space_group": "P2/m", "property": "electric field gradients and quadrupole couplings", "method": {"name": "r²SCAN", "program": "our DFT code", "known_error": "These runs use's own PAW data, which differ from the ground state's."}, "notes": ["The gradients are for atoms at rest. Vzz is the tensor's principal value of largest size. A coupling is the size of eQVzz/h, for the isotope's tabulated quadrupole moment Q (Stone, IAEA, INDC(NDS)-0833, 2021). A site's number counts its element's sites in the structure's order.", "Spin–orbit coupling is left out, which can move the gradients at and beside Au. In our tests it moved some heavy elements' by next to nothing, and Bi's in Bi₂Se₃ by over half."], "caution": "Some of these results are doubtful; see the notes after them.", "values": {"sites": {"Ca1": {"Vzz_1e21_V_per_m2": -1.96, "asymmetry": 0.56, "isotope": "43Ca", "quadrupole_coupling_size_MHz": 1.93, "highest_NQR_line_MHz": 0.4}, "Ca2": {"Vzz_1e21_V_per_m2": -2.31, "asymmetry": 0.79, "isotope": "43Ca", "quadrupole_coupling_size_MHz": 2.27, "highest_NQR_line_MHz": 0.455}, "Pd": {"Vzz_1e21_V_per_m2": 11.1, "asymmetry": 0.4, "isotope": "105Pd", "quadrupole_coupling_size_MHz": 177, "highest_NQR_line_MHz": 51.6}, "Au1": {"Vzz_1e21_V_per_m2": 34.5, "asymmetry": 0.89, "Vzz_axis": "along b", "isotope": "197Au", "quadrupole_coupling_size_MHz": 456, "highest_NQR_line_MHz": 256}, "Au2": {"Vzz_1e21_V_per_m2": 29.8, "asymmetry": 0.55, "Vzz_axis": "along b", "isotope": "197Au", "quadrupole_coupling_size_MHz": 394, "highest_NQR_line_MHz": 207}, "Au3": {"Vzz_1e21_V_per_m2": -31.3, "asymmetry": 0.93, "Vzz_axis": "towards a neighbouring Au", "isotope": "197Au", "quadrupole_coupling_size_MHz": 415, "highest_NQR_line_MHz": 236}}}, "structure": {"cell": {"a": 7.245, "b": 3.972, "c": 8.49, "beta": 94.29}, "sites": [["Ca", "2m", 0.2581, 0, 0.5869], ["Ca", "2m", 0.2868, 0, 0.1297], ["Pd", "2n", 0.4172, 0.5, 0.3577], ["Au", "1b", 0, 0.5, 0], ["Au", "2n", 0.0406, 0.5, 0.3345], ["Au", "2n", 0.3412, 0.5, 0.8653]], "relaxed_in": "r²SCAN", "starting_structure": "a calculated one from the Alexandria database"}, "ground_state": {"method": "r²SCAN", "program": "our DFT code", "energy_above_hull_meV_per_atom": 38, "magnetic_order": "none"}, "notes_on_the_results": {"notes": ["By Löwdin's projections in our DFT code, Au1's d orbitals hold 9.72 electrons, and dxy + dx²−y² − (dxz + dyz)/2 − dz² is −0.03, with z along the axis of Vzz; Au2's d orbitals hold 9.73 electrons, and dxy + dx²−y² − (dxz + dyz)/2 − dz² is −0.02, with z along the axis of Vzz; Au3's d orbitals hold 9.72 electrons, and dxy + dx²−y² − (dxz + dyz)/2 − dz² is +0.03, with z along the axis of Vzz. These counts move charge from anions to cations, so they compare only between sites with like neighbours, and to about 0.03 electron. A positive imbalance makes Vzz more positive, but uneven p orbitals, which aren't counted, often outweigh it.", "The gradient at Pd is what is left of large parts that cancel. In our repeats of gradients over 0.3 × 10²¹ V/m² that passed our other checks, our DFT code's and VASP's sizes differed by over a quarter at 3 of 36 sites of Pd.", "The gradient at Au1, Au2 and Au3 is less sure than the known error says. Those of linear gold(I) were 11 to 38% too small, and those of square-planar gold(III) up to 1.9 mm/s off, most of all where the measured one is near zero.", "At Ca1, Ca2 and Pd, a coarser mesh of k-points may change the gradient by up to a quarter, or by 0.04 × 10²¹ V/m² where it is small.", "Where the asymmetry is near 1, Vzz's sign and axis say little."]}, "run_times": {"this_property": ["Our DFT code, r²SCAN single point with electric field gradients (11 atoms, 756 k-points): 93 s on 4 vCPUs (Intel Xeon).", "Our DFT code, r²SCAN single point with electric field gradients on a coarser k-mesh as a check (11 atoms, 378 k-points): 2.0 min on 4 vCPUs (Intel Xeon).", "Our DFT code, r²SCAN single point (11 atoms, 378 k-points): 15 s on 16 vCPUs (AMD EPYC).", "Together these used 18 vCPU-minutes."]}}